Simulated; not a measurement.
{"formula": "La3TaO7", "space_group": "Cmmm", "property": "band gap", "method": {"name": "HSE06, without phonons or spin–orbit coupling, but for the values that name the coupling", "program": "dft"}, "notes": ["HSE06's band edges were sought on its k-mesh, at points where the ground state's bands lie at or near their edges, and where its own levels pointed to a narrower gap. So a place that symmetry doesn't fix is usually taken from those bands, and is only rough.", "The change that spin–orbit coupling makes to the gap is from HSE06 made self-consistent with it.", "Coordinates of k are in the reciprocal axes of the conventional cell."], "structure": {"cell": {"a": 7.689, "b": 11.12, "c": 3.957}, "sites": [["La", "2a", 0, 0, 0], ["La", "4f", 0.25, 0.25, 0.5], ["Ta", "2b", 0.5, 0, 0], ["O", "2c", 0.5, 0, 0.5], ["O", "4j", 0, 0.1301, 0.5], ["O", "8p", 0.1905, 0.377, 0]], "relaxed_in": "r²SCAN", "starting_structure": "a calculated one from the Alexandria database"}, "values": {"band_gap_eV": 5.11, "gap_type": "indirect", "valence_top_at": "zone-boundary point k = (0, 1, 0)", "conduction_bottom_at": "zone-boundary point k = (0.5, 0.5, 0)", "least_direct_gap_eV": 5.3, "least_direct_gap_at": "near k = (0.33, 0, 0)", "band_gap_with_spin_orbit_eV": 5.01, "least_direct_gap_with_spin_orbit_eV": 5.23}, "measured": ["Measured on La3TaO7 (orthorhombic weberite, Cmcm): band gap 4.6 eV."], "ground_state": {"method": "r²SCAN", "program": "dft", "energy_above_hull_meV_per_atom": 25, "band_gap_eV": 4.09, "band_gap_with_spin_orbit_eV": 3.99, "magnetic_order": "none"}, "notes_on_the_results": {"notes": ["The remaining notes are on the crystal's structure and ground state.", "The crystal lies 25 meV per atom above another structure of this formula, one from the Materials Project in space group Cmcm."], "on_the_method": {"known_error": "In our tests on 35 oxides of early transition metals to which it gave over 4 eV, HSE06's gap was always wider than the measured one, mostly an edge of absorption, by 1.0 eV on average."}}, "run_times": {"this_property": ["HSE06 single point with band energies, 2 runs (11 atoms, 45 k-points): 13 s (bands at 4 k-points) and 16 s (bands at 8 k-points) on 16 vCPUs (AMD EPYC).", "HSE06+SOC single point with band energies (11 atoms, 45 k-points, bands at 4 k-points): 73 s on 16 vCPUs (AMD EPYC).", "Together these used 27 vCPU-minutes."]}}